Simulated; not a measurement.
{"formula": "Fe2Si", "space_group": "Cmcm", "property": "magnetic ground state among collinear orders", "method": {"name": "r²SCAN", "program": "dft", "known_error": "On metals of V to Ni other than oxides and halides in our tests, it told rightly whether a magnet has a net moment or is an antiferromagnet in 82 of 96, made strong magnets' net moments 14% too large on average, and gave moments to 13 of 22 that have no magnetic order. Its competing phases and elements may have used any of our builds. Put on one zero, their energies agreed within 0.13 meV per atom in nine of ten, but about one magnetic run in fifty ended in another state."}, "notes": ["The moments are spins alone, and a site's is that within a sphere whose radius is about 0.4 of its atom's shortest bond.", "A label such as Fe1 counts that element's sites, in the structure's order.", "Moments that are too large can reverse the polarisation's sign, as they do in iron.", "r²SCAN puts the magnetic metals Cr, Fe and Co too low in energy beside many of their compounds, so one that has been made can seem unstable, most of all where that element is among its competing phases.", "In our tests r²SCAN made most magnetic metals' net moments too large, a few by over half. A weak moment can be several times too large, and even a large one may not be real."], "caution": "Some of these results are doubtful; see the notes after them.", "values": {"magnetic_order": "ferromagnetic", "kind_of_order_is_decided_in_this_method": true, "net_moment_μB_per_formula_unit": 4.56, "magnetisation_T": 1.55, "site_moments_μB": {"Fe1": 2.18, "Fe2": 2.64, "Si": -0.11}, "spin_polarisation_at_fermi_level_percent": -49, "list_of_orders": [{"order": "parallel spins", "energy_meV_per_magnetic_atom": 0}, {"order": "spins opposed in none of the Fe2–Fe2 pairs at 2.48 Å, all of the Fe1–Fe1 pairs at 2.51 Å and all of the Fe1–Fe2 pairs at 3.80 Å", "energy_meV_per_magnetic_atom": 38}, {"order": "spins opposed in half of the Fe2–Fe2 pairs at 2.48 Å, half of the Fe1–Fe1 pairs at 2.51 Å and all of the Fe1–Fe2 pairs at 3.80 Å", "energy_meV_per_magnetic_atom": 61}, {"order": "spins opposed in all of the Fe2–Fe2 pairs at 2.48 Å, none of the Fe1–Fe1 pairs at 2.51 Å and all of the Fe1–Fe2 pairs at 3.80 Å", "energy_meV_per_magnetic_atom": 174}]}, "structure": {"cell": {"a": 3.083, "b": 11.508, "c": 3.854}, "sites": [["Fe", "4c", 0, 0.0703, 0.25], ["Fe", "4c", 0, 0.7398, 0.25], ["Si", "4c", 0, 0.4065, 0.25]], "relaxed_in": "r²SCAN", "starting_structure": "a calculated one from the Alexandria database"}, "ground_state": {"method": "r²SCAN", "program": "dft", "energy_above_hull_meV_per_atom": 70}, "notes_on_the_results": {"notes": ["By their coarse meshes of k-points, the list's energies can be several meV off.", "The polarisation is averaged over about 0.1 eV, and is negative since it favours the minority spin.", "Another structure of this formula, one from the Materials Project in space group P-3m1, lies 42 meV per atom below the crystal.", "This is the lowest state found from 29 collinear starts. The list's distances and energies, per Fe, are from rougher runs with fewer k-points, on the structure relaxed from parallel spins. With the two compared states relaxed and with the full k-points, the best other state lies 6.1 meV per Fe higher. The list leaves out further states, from +67 up.", "The best other state, which lay at +38 meV per Fe in the rougher runs, has relaxed into a structure that differs from the ground state's by a strain of up to 6.4% and shifts of up to 0.06 Å. A start with parallel spins that is relaxed from there reaches no clearly lower form."]}}